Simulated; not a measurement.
{"formula": "YCrSb3", "space_group": "Pbcm", "property": "Bader charges", "method": {"name": "r²SCAN, with Bader's analysis of the density", "program": "our DFT code", "known_error": "In our tests on over 100 crystals, our DFT code's and VASP's mean charges of an element differed by 0.01 e in the median, and by about 0.3 e at most, in perchlorates, where our DFT code's match a calculation with all the electrons."}, "notes": ["Sites are numbered by element in the order of the structure's list, and are given only where an element's atoms differ by 0.05 e or more.", "A Bader charge is not an oxidation state: in a salt it's usually smaller, and in an alloy it also counts how the atoms share the space.", "Our own script averages the atoms' charges, and gives any maximum of the density on a bond between two like atoms of a non-metal or metalloid to those atoms.", "Electrons between the atoms, as in an electride, count as an atom's unless the density has a maximum there.", "The values leave out spin–orbit coupling.", "The remaining notes are on the crystal's structure and ground state.", "r²SCAN puts the magnetic metals Cr, Fe and Co too low in energy beside many of their compounds, so one that has been made can seem unstable, most of all where that element is among its competing phases.", "r²SCAN can give a metal moments that are too large, or that the real one lacks, and can choose the wrong order."], "caution": "The crystal's structure or ground state is in some doubt; see the notes after the results.", "structure": {"cell": {"a": 12.897, "b": 6.222, "c": 6.071}, "sites": [["Y", "4d", 0.1873, 0.0081, 0.25], ["Cr", "4c", 0.596, 0.25, 0], ["Sb", "4c", 0.9974, 0.25, 0], ["Sb", "4d", 0.27, 0.4976, 0.25], ["Sb", "4d", 0.4328, 0.11, 0.25]], "relaxed_in": "r²SCAN", "starting_structure": "a guess, made by putting other elements into another crystal's structure, and relaxing or resizing it with learned potentials"}, "values": {"mean_charges_e": {"Y": 1.68, "Cr": 0.66, "Sb": -0.78}, "charges_of_unlike_sites_e": {"Sb1": -0.67, "Sb2": -1.1, "Sb3": -0.56}, "mean_basin_volumes_Å3": {"Y": 16.7, "Cr": 13.0, "Sb": 30.7}}, "ground_state": {"method": "r²SCAN", "program": "our DFT code", "energy_above_hull_meV_per_atom": 72, "magnetic_order": "antiferromagnetic"}, "notes_on_the_results": {"notes": ["The remaining notes are on the crystal's structure and ground state.", "In its magnetic order, a distortion shifts atoms by up to 0.08 Å, which is averaged out in the structure that is given."]}, "run_times": {"this_property": ["Our DFT code, r²SCAN single point with Bader charges (40 atoms, 96 k-points, spin-polarised): 7.1 min on 16 vCPUs (Intel Xeon)."]}}